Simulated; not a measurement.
{"formula": "SrMnSn", "space_group": "P4/nmm", "property": "magnetic ground state among collinear orders", "method": {"name": "r²SCAN", "program": "dft", "known_error": "On insulators without a U in our tests, it told rightly whether a magnet has a net moment or is an antiferromagnet in 124 of 135, missed measured ordered moments by 0.4 μB on average, and gave an order to 9 of 22 that really have none. Its competing phases and elements may have used one too. Put on one zero, their energies agreed within 0.13 meV per atom in nine of ten, but about one magnetic run in fifty ended in another state."}, "notes": ["The moments are spins alone, and a site's is that within a sphere whose radius is about 0.4 of its atom's shortest bond.", "The values with spin–orbit coupling rest on a further run, with no atom moved and the spins started along c. All the others leave it out.", "The ground state's two gaps alone don't show whether spin–orbit coupling has inverted the bands."], "caution": "Some of these results are doubtful; see the notes after them.", "values": {"magnetic_order": "antiferromagnetic", "kind_of_order_is_decided_in_this_method": true, "net_moment_μB_per_formula_unit": 0.0, "site_moments_μB": {"Mn": [4.23, -4.23]}, "with_spin_orbit": {"sizes_of_spin_moments_μB": {"Mn": 4.23}}, "without_it_on_the_same_k_points": {"sizes_of_spin_moments_μB": {"Mn": 4.23}}, "list_of_orders": [{"order": "the ground state's order (spins opposed in all of the Mn–Mn pairs at 3.33 Å, none at 4.71 Å and all at 7.72 Å)", "energy_meV_per_magnetic_atom": -192}, {"order": "spins opposed in all of the Mn–Mn pairs at 3.33 Å, none at 4.71 Å and none at 7.72 Å", "energy_meV_per_magnetic_atom": -189}, {"order": "spins opposed in half of the Mn–Mn pairs at 3.33 Å, all at 4.71 Å and all at 7.72 Å", "energy_meV_per_magnetic_atom": -124}, {"order": "spins opposed in half of the Mn–Mn pairs at 3.33 Å, all at 4.71 Å and none at 7.72 Å", "energy_meV_per_magnetic_atom": -121}, {"order": "parallel spins", "energy_meV_per_magnetic_atom": 0}]}, "structure": {"origin_choice": 2, "cell": {"a": 4.675, "c": 7.704}, "sites": [["Sr", "2c", 0.25, 0.25, 0.3255], ["Mn", "2a", 0.75, 0.25, 0], ["Sn", "2c", 0.25, 0.25, 0.7891]], "relaxed_in": "r²SCAN", "starting_structure": "a measured one from the Crystallography Open Database"}, "ground_state": {"method": "r²SCAN", "program": "dft", "energy_above_hull_meV_per_atom": 0}, "notes_on_the_results": {"notes": ["By their coarse meshes of k-points, the list's energies can be several meV off.", "Spins are opposed in all of the Mn–Mn pairs at 3.31 Å and in none at 4.68 Å.", "This is the lowest state found from eight collinear starts. The list's distances and energies, per Mn, are from rougher runs with fewer k-points, on the structure relaxed from parallel spins. With the two compared states relaxed and with the full k-points, this state lies 197 meV per Mn below parallel spins. The list leaves out further states, from −107 up.", "Calculated moments can open a gap as narrow as this crystal's in one that is really a metal, as r²SCAN's do in TaSe₂, though a real gap may also be wider."]}}